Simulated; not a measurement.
{"formula": "FeIr2", "space_group": "C2/m", "property": "altermagnetism and spin splitting", "method": {"name": "r²SCAN", "program": "dft", "known_error": "Its classing of a given order agreed with a second analysis for all 137 antiferromagnets in our tests, so it is as sure as the calculated order and structure."}, "notes": ["The values leave out spin–orbit coupling.", "The remaining notes are on the crystal's structure and ground state.", "r²SCAN puts the magnetic metals Cr, Fe and Co too low in energy beside many of their compounds, so one that has been made can seem unstable, most of all where that element is among its competing phases.", "r²SCAN can give a metal moments that are too large, or that the real one lacks, and can choose the wrong order."], "values": {"is_altermagnet": false, "largest_spin_moment_within_a_sphere_μB": 3.08}, "structure": {"cell": {"a": 8.562, "b": 3.795, "c": 5.35, "beta": 110.37}, "sites": [["Fe", "4i", 0.1642, 0, 0.082], ["Ir", "4i", 0.1698, 0, 0.5889], ["Ir", "4i", 0.4946, 0, 0.2444]], "relaxed_in": "r²SCAN", "starting_structure": "a calculated one from the Alexandria database"}, "ground_state": {"method": "r²SCAN", "program": "dft", "energy_above_hull_meV_per_atom": 65, "magnetic_order": "antiferromagnetic"}, "notes_on_the_results": {"notes": ["In the calculated order, spins are parallel out to 2.64 Å, and opposed in all of the Fe–Fe pairs at 2.72 Å and in none at 3.80 Å. The real crystal's pattern can be another.", "It isn't an altermagnet, since a translation takes one spin's atoms to the other's, which makes the two spins' bands the same at every k-point. None of the orders that were searched is one.", "The remaining notes are on the crystal's structure and ground state.", "Another structure of this formula, one from Alexandria in space group C2/m too but with its atoms arranged differently, lies 15 meV per atom below the crystal."]}}